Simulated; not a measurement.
{"material": "amorphous SiO₂/largely crystalline HfO₂ with an oxide layer of 75% Ce and 25% Ta", "family": "dipole layers between amorphous silica and largely crystalline hafnia", "design": {"dopant": "Ce", "codopant": "Ta", "share": 25}, "added_cations_1e14_per_cm2": {"Ce": 5.44, "Ta": 1.81}, "method": "Learned potentials made this structure. NEP89 quenched the two films, and PET-MAD relaxed them, and then, with every mass set to 25 u, melted the middle of the stack at 5000 K, held it at 3200 K for 4.5 ps, cooled it to 1400 K in 9 ps and then to 100 K, and relaxed it. r²SCAN at 500 eV (PAW, Γ point, dipole correction) then relaxed it for up to 12 steps, towards 0.12 eV/Å. Atoms tagged 0 stayed where the potentials put them, and those tagged 2 moved as one body. The undoped stacks' and crystalline oxides' values were calculated beforehand in the DFT code, with the same PAW files. A threshold shift is the vacuum step of a blank, which is the same stack with a layer of HfO₂, less this stack's.", "check_against_measurements": "This method missed its check: for six elements, differences between mean shifts were 0.32 V off, where 0.25 was allowed and predicting no change gives 0.44. That supports a large change's direction, and not its size. The other quantities are unchecked. No measured shift was compared for Ce.", "limits": "There is no silicon channel, gate metal or fixed charge, and the layer was put at the interface by hand. The potentials have no explicit long-range electrostatics. PET-MAD's energies favour large dipoles more than r²SCAN's do, so it probably exaggerates differences between layers. The slab's free faces can set its gap. The melt's height is fixed by an assumed volume for each oxide, which the added thickness mostly repeats.", "note": "This is one small glass. Its step scatters from glass to glass by 0.6 to 1.2 V, depending on the layer, so only the mean of many is a prediction. A state's shares are as the DFT code divides it among the atoms, and another division would give other shares.", "zero_of_the_shifts": "The blank only adds HfO₂ to HfO₂, which should shift nothing, yet its vacuum step lies 0.26 ± 0.05 V from that of the stack with no layer, for an unknown cause. So the zero of these shifts is unsure by about that much, and those from the blank were mostly more negative than the measured ones.", "threshold_shift_of_all_cells_V": {"mean": -0.373, "standard_error": 0.055, "cells": 120, "mean_from_the_stack_with_no_layer": -0.098}, "r2SCAN": {"vacuum_step_hafnia_less_silica_eV": -0.512, "slab_gap_eV": 0.622, "highest_filled_state_shares": {"O": 0.94, "Si": 0.0, "Hf": 0.06, "Ce": 0.0, "Ta": 0.0}, "lowest_empty_state_shares": {"O": 0.03, "Si": 0.0, "Hf": 0.0, "Ce": 0.97, "Ta": 0.0}, "threshold_shift_V": -0.839, "largest_force_left_eV_per_angstrom": 0.087, "dopants": {"Ce": {"effective_coordination_number": 5.13, "oxygen_bond_angstrom": 2.245, "share_of_its_oxygens_on_Si": 0.18, "share_of_its_oxygens_on_Hf": 0.73}, "Ta": {"effective_coordination_number": 4.51, "oxygen_bond_angstrom": 1.913, "share_of_its_oxygens_on_Si": 0.0, "share_of_its_oxygens_on_Hf": 0.8}}, "Si_O_Si_bridges": 44, "oxygens_on_one_Si": 8, "O_O_bonds": 0}, "structure_from_the_learned_potentials": {"cell_angstrom": [10.5, 10.5, 29.0], "elements": "O O O O Si O O Si O Si O Si O O O O O Si Si O O Si Si Si O Si O O O Si O O O Si Si O O O Si O Si O O Si O Si O O Si O O O O O Si O O O O O O Si O Si Si O O O Si O O Si O O Hf O O O O O Hf O Hf Hf O O O Hf Hf O Hf Hf O O Hf Hf O O O O O O O O O Hf O O Hf Hf O O O O O O O Hf O O O Hf Hf Hf O Hf Hf O O O Hf O O O Hf O O O Hf O Hf O Hf O Ce Ta Ce Ce O O Ta Ce O O O O O O O Ce O Ce O O O O O O O", "tags": "1110101011001110101010100111111101010000011100000000000110011100111100011122121222121121222221111111221212212122121121211121112222122112211121221111111111111111111111111", "positions_angstrom": [[1.582, 4.316, 10.606], [7.752, 8.373, 9.424], [0.973, 8.086, 13.489], [5.884, 2.443, 5.297], [1.654, 9.384, 12.707], [0.564, 1.267, 5.212], [7.01, 1.923, 11.556], [8.22, 1.629, 8.097], [8.658, 6.11, 9.433], [3.735, 7.451, 11.694], [4.979, 0.571, 7.063], [3.121, 4.092, 7.48], [9.543, 2.054, 12.214], [0.241, 9.253, 9.142], [8.43, 4.109, 11.104], [8.508, 2.124, 5.058], [8.983, 0.023, 10.381], [9.2, 8.319, 5.675], [1.431, 8.28, 8.769], [8.0, 7.351, 5.068], [5.502, 0.83, 9.673], [5.835, 0.018, 8.316], [8.064, 9.228, 10.771], [1.862, 1.843, 8.575], [3.276, 1.653, 5.428], [4.243, 8.015, 8.79], [8.564, 2.253, 9.509], [3.408, 4.772, 8.93], [2.442, 6.403, 11.812], [1.268, 5.894, 10.791], [7.954, 6.222, 12.332], [10.314, 6.001, 11.541], [7.012, 6.582, 7.346], [8.745, 5.654, 11.023], [3.934, 6.487, 5.967], [2.896, 8.867, 9.116], [9.583, 1.3, 7.294], [5.411, 6.386, 5.273], [4.66, 1.943, 6.247], [0.157, 7.94, 5.025], [6.974, 6.236, 5.744], [3.098, 8.888, 12.114], [3.004, 2.242, 9.647], [8.439, 2.511, 11.1], [1.915, 0.639, 7.483], [9.534, 1.0, 5.691], [1.792, 3.168, 7.612], [2.84, 7.321, 5.108], [8.152, 7.243, 8.306], [7.395, 0.229, 7.909], [2.162, 9.77, 5.222], [4.149, 7.168, 7.409], [7.429, 4.682, 5.426], [3.195, 5.057, 6.192], [1.643, 8.293, 5.605], [1.248, 6.815, 9.461], [4.424, 7.261, 10.217], [9.048, 9.944, 5.423], [7.467, 2.858, 7.339], [0.697, 8.983, 17.503], [4.117, 3.8, 11.416], [5.932, 0.748, 11.252], [4.41, 3.12, 7.336], [1.981, 0.748, 5.838], [3.102, 3.776, 10.212], [0.65, 1.372, 9.559], [5.472, 8.982, 8.482], [7.516, 5.575, 19.444], [7.337, 3.072, 5.731], [9.196, 7.953, 7.277], [1.437, 8.235, 7.202], [0.084, 10.486, 10.16], [2.939, 9.112, 15.5], [4.116, 9.963, 18.072], [2.185, 0.532, 23.547], [0.432, 6.931, 23.971], [8.236, 9.316, 17.795], [2.188, 9.779, 21.963], [10.05, 5.909, 14.813], [5.686, 9.786, 21.959], [9.184, 0.533, 23.545], [5.685, 7.259, 22.16], [9.989, 9.319, 18.971], [5.685, 0.536, 23.543], [9.424, 7.296, 19.292], [4.868, 6.897, 15.751], [5.685, 2.009, 22.153], [7.811, 9.24, 15.835], [7.436, 8.373, 22.443], [7.436, 4.491, 23.916], [5.685, 5.786, 23.548], [0.436, 3.118, 22.445], [3.936, 4.49, 23.919], [1.01, 5.796, 19.694], [8.849, 5.131, 16.297], [9.078, 2.485, 19.042], [5.043, 3.31, 17.775], [5.841, 9.593, 15.877], [6.851, 4.779, 16.031], [8.002, 0.728, 15.207], [0.435, 4.488, 23.916], [9.186, 7.254, 22.15], [5.578, 7.851, 18.206], [7.438, 6.933, 23.97], [9.898, 0.781, 19.146], [7.436, 3.123, 22.442], [2.185, 7.252, 22.157], [9.506, 4.358, 18.109], [3.934, 8.371, 22.447], [9.481, 5.406, 19.966], [7.435, 9.741, 23.918], [0.434, 9.738, 23.913], [7.442, 2.292, 17.872], [2.185, 2.002, 22.155], [0.843, 8.553, 20.265], [3.474, 5.563, 19.35], [3.933, 6.931, 23.975], [7.515, 7.358, 18.622], [9.186, 2.005, 22.155], [0.751, 0.988, 16.066], [4.058, 3.102, 20.285], [2.166, 4.073, 19.824], [3.934, 3.122, 22.445], [9.36, 7.479, 13.495], [3.799, 4.748, 13.882], [2.297, 7.387, 19.458], [2.185, 5.782, 23.548], [5.684, 4.537, 21.961], [3.934, 1.682, 23.971], [3.936, 9.74, 23.92], [4.576, 2.892, 13.171], [7.434, 1.683, 23.968], [9.183, 9.782, 21.96], [0.887, 10.019, 11.449], [5.382, 9.416, 19.705], [9.186, 4.531, 21.959], [0.435, 1.68, 23.974], [8.913, 3.251, 15.376], [1.004, 9.547, 15.601], [7.161, 8.605, 20.234], [9.185, 5.784, 23.542], [4.349, 2.179, 15.117], [0.436, 8.368, 22.442], [2.187, 4.53, 21.964], [4.487, 5.616, 17.412], [5.75, 2.684, 19.42], [6.736, 2.468, 15.788], [2.589, 2.416, 16.378], [3.851, 8.34, 20.349], [1.477, 0.082, 13.792], [4.343, 8.77, 16.665], [10.053, 1.783, 14.279], [1.339, 3.279, 14.547], [7.513, 2.985, 20.291], [2.732, 4.752, 16.372], [5.699, 0.901, 19.506], [3.038, 7.411, 17.619], [8.198, 6.959, 16.767], [0.152, 3.43, 20.277], [1.943, 5.339, 14.427], [9.64, 9.076, 14.899], [6.117, 5.982, 13.987], [4.873, 7.049, 12.737], [6.668, 9.789, 11.39], [7.534, 7.712, 14.398], [1.996, 2.861, 18.273], [6.293, 3.581, 13.743], [4.768, 1.071, 12.298], [8.976, 8.517, 11.869]]}, "structure_after_r2SCAN": {"cell_angstrom": [10.5, 10.5, 29.0], "elements": "O O O O Si O O Si O Si O Si O O O O O Si Si O O Si Si Si O Si O O O Si O O O Si Si O O O Si O Si O O Si O Si O O Si O O O O O Si O O O O O O Si O Si Si O O O Si O O Si O O Hf O O O O O Hf O Hf Hf O O O Hf Hf O Hf Hf O O Hf Hf O O O O O O O O O Hf O O Hf Hf O O O O O O O Hf O O O Hf Hf Hf O Hf Hf O O O Hf O O O Hf O O O Hf O Hf O Hf O Ce Ta Ce Ce O O Ta Ce O O O O O O O Ce O Ce O O O O O O O", "tags": "1110101011001110101010100111111101010000011100000000000110011100111100011122121222121121222221111111221212212122121121211121112222122112211121221111111111111111111111111", "positions_angstrom": [[1.752, 4.336, 10.726], [7.75, 8.351, 9.442], [1.2, 8.19, 13.378], [5.884, 2.443, 5.297], [1.833, 9.52, 12.627], [0.564, 1.267, 5.212], [6.965, 2.021, 11.566], [8.22, 1.629, 8.097], [8.742, 6.118, 9.402], [3.866, 7.544, 11.657], [4.979, 0.571, 7.063], [3.121, 4.092, 7.48], [9.542, 2.005, 12.198], [0.305, 9.217, 9.198], [8.597, 4.127, 11.11], [8.508, 2.124, 5.058], [9.018, 0.035, 10.314], [9.2, 8.319, 5.675], [1.499, 8.276, 8.764], [8.0, 7.351, 5.068], [5.518, 0.802, 9.69], [5.835, 0.018, 8.316], [8.136, 9.236, 10.745], [1.862, 1.843, 8.575], [3.276, 1.653, 5.428], [4.291, 8.023, 8.764], [8.511, 2.258, 9.522], [3.43, 4.776, 8.917], [2.573, 6.492, 11.8], [1.42, 5.921, 10.788], [8.092, 6.275, 12.271], [10.453, 6.044, 11.51], [7.012, 6.582, 7.346], [8.883, 5.676, 10.983], [3.934, 6.487, 5.967], [2.956, 8.889, 9.094], [9.583, 1.3, 7.294], [5.411, 6.386, 5.273], [4.66, 1.943, 6.247], [0.157, 7.94, 5.025], [6.974, 6.236, 5.744], [3.248, 9.012, 11.979], [3.016, 2.234, 9.643], [8.456, 2.534, 11.111], [1.915, 0.639, 7.483], [9.534, 1.0, 5.691], [1.792, 3.168, 7.612], [2.84, 7.321, 5.108], [8.152, 7.243, 8.306], [7.395, 0.229, 7.909], [2.162, 9.77, 5.222], [4.149, 7.168, 7.409], [7.429, 4.682, 5.426], [3.195, 5.057, 6.192], [1.643, 8.293, 5.605], [1.382, 6.787, 9.43], [4.523, 7.279, 10.186], [9.048, 9.944, 5.423], [7.467, 2.858, 7.339], [1.086, 9.005, 17.513], [4.362, 3.775, 11.27], [5.971, 0.737, 11.254], [4.41, 3.12, 7.336], [1.981, 0.748, 5.838], [3.218, 3.76, 10.19], [0.632, 1.406, 9.533], [5.52, 8.973, 8.436], [7.719, 5.792, 19.24], [7.337, 3.072, 5.731], [9.196, 7.953, 7.277], [1.437, 8.235, 7.202], [0.121, 10.505, 10.143], [3.212, 9.254, 15.254], [4.328, 10.131, 17.791], [2.331, 0.764, 23.354], [0.579, 7.162, 23.778], [8.499, 9.521, 17.634], [2.335, 10.01, 21.77], [10.348, 6.011, 14.696], [5.832, 10.018, 21.766], [9.33, 0.765, 23.352], [5.832, 7.491, 21.967], [10.217, 9.55, 18.846], [5.831, 0.768, 23.35], [9.585, 7.563, 19.204], [5.161, 7.019, 15.568], [5.831, 2.241, 21.96], [8.098, 9.38, 15.686], [7.583, 8.604, 22.25], [7.582, 4.722, 23.723], [5.831, 6.017, 23.355], [0.583, 3.35, 22.252], [4.083, 4.721, 23.727], [1.169, 6.054, 19.393], [9.093, 5.314, 16.187], [9.288, 2.696, 18.936], [5.276, 3.497, 17.617], [6.133, 9.721, 15.646], [7.106, 4.969, 15.927], [8.35, 0.876, 15.076], [0.582, 4.72, 23.723], [9.332, 7.486, 21.957], [5.776, 8.019, 18.0], [7.585, 7.164, 23.777], [10.158, 1.017, 18.961], [7.582, 3.354, 22.249], [2.332, 7.483, 21.964], [9.698, 4.546, 17.964], [4.08, 8.602, 22.254], [9.66, 5.665, 19.827], [7.582, 9.972, 23.725], [0.58, 9.97, 23.721], [7.678, 2.428, 17.736], [2.332, 2.233, 21.962], [1.014, 8.781, 20.124], [3.627, 5.854, 19.162], [4.08, 7.163, 23.782], [7.725, 7.594, 18.462], [9.333, 2.236, 21.962], [1.057, 1.061, 16.036], [4.204, 3.358, 20.094], [2.324, 4.357, 19.653], [4.081, 3.354, 22.252], [9.641, 7.576, 13.413], [4.022, 4.725, 13.695], [2.399, 7.692, 19.112], [2.331, 6.014, 23.355], [5.831, 4.769, 21.768], [4.081, 1.913, 23.778], [4.083, 9.972, 23.727], [4.946, 2.953, 13.02], [7.581, 1.915, 23.776], [9.329, 10.014, 21.767], [0.967, 10.146, 11.437], [5.513, 9.609, 19.519], [9.333, 4.763, 21.766], [0.582, 1.911, 23.781], [9.16, 3.416, 15.285], [1.296, 9.654, 15.562], [7.294, 8.832, 20.04], [9.331, 6.016, 23.349], [4.702, 2.318, 15.002], [0.583, 8.6, 22.249], [2.334, 4.762, 21.771], [4.74, 5.8, 17.318], [5.898, 2.876, 19.309], [7.004, 2.667, 15.708], [2.898, 2.555, 16.271], [3.954, 8.565, 20.108], [1.661, 0.208, 13.727], [4.623, 8.906, 16.418], [10.281, 1.861, 14.239], [1.566, 3.36, 14.517], [7.663, 3.182, 20.116], [3.039, 4.875, 16.19], [5.792, 1.097, 19.328], [3.298, 7.539, 17.296], [8.479, 7.165, 16.624], [0.336, 3.688, 20.1], [2.211, 5.413, 14.282], [9.955, 9.153, 14.847], [6.377, 6.12, 13.88], [4.976, 7.17, 12.73], [6.775, 9.825, 11.423], [7.817, 7.833, 14.274], [2.232, 3.096, 18.105], [6.607, 3.762, 13.651], [4.815, 1.051, 12.308], [9.129, 8.552, 11.789]]}, "run_times": ["melt and quench of 2 cells with the learned potential PET-MAD, 64 runs (169 atoms): 2,068 to 5,326 s each on 4 vCPUs (AMD EPYC, Intel Xeon).", "r²SCAN relaxation, 127 runs (169 atoms): 461 to 5,617 s each on 16 vCPUs (AMD EPYC, Intel Xeon).", "HSE06 single point, 4 runs (169 atoms): 771 to 1,297 s each on 16 vCPUs (AMD EPYC, Intel Xeon)."]}